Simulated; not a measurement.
{"formula": "BiCuOTe", "space_group": "P4/nmm", "property": "orbital make-up of the electronic states", "method": {"name": "r²SCAN, with Löwdin's projections of the states", "program": "our DFT code", "known_error": "In our tests on 61 crystals, our DFT code and VASP agreed within 0.05 eV on a centre and 1 point on a share nine times in ten, but another choice of orbitals often changes a share by 10 to 60% of itself, and typically moves a centre by 0.1 eV, or by 0.3 for an early metal's d and 0.7 for a metal's p."}, "notes": ["Our DFT code projects the states on free atoms' orbitals, made orthogonal by Löwdin's method, and our own script averages over energy, so counts and shares are approximate.", "A shell's centre is the mean energy of the middle 80% of its filled states, over all its element's atoms, and its marks are the means around their 10% and 90% points. Its count includes its share of the bonds, so a formally empty shell has one too.", "What a shell has below the lowest energy that is counted, as in the 2s bands of N, O and F, is left out, so its count can be short.", "Energies are from the valence-band top, and states are counted down to −12 eV, or −17 for Bi 6s and Te 5s. A shell may have gaps between its marks, so its centre is a mean and needn't be a level. Weight in a distant band can pull a mark far out, and the centre too.", "The shares of the highest filled and the lowest empty state are means over any states that are degenerate with them. Those within 0.3 eV can differ, since a flatter band nearby can outweigh that state.", "The rest of the states lies in shells that aren't named, such as most elements' outer s, or in no orbital, as between the atoms. Most metals' empty p shells aren't projected on, so their neighbours' counts and shares take in part of that weight.", "These states are calculated without spin–orbit coupling, which would split Bi 6p and Te 5p, and could mix or swap the make-up of the band edges.", "The remaining notes are on the crystal's structure and ground state.", "r²SCAN puts Cu's and Ag's filled d levels too high, so such a compound's gap is typically 0.6 to 1.1 eV too narrow, and can close."], "structure": {"origin_choice": 2, "cell": {"a": 4.026, "c": 9.644}, "sites": [["Bi", "2c", 0.25, 0.25, 0.3741], ["Cu", "2a", 0.75, 0.25, 0], ["O", "2b", 0.75, 0.25, 0.5], ["Te", "2c", 0.25, 0.25, 0.8219]], "relaxed_in": "r²SCAN", "starting_structure": "a calculated one from the Materials Project"}, "values": {"filled_shells": {"Bi 6s": {"electrons_per_atom": 1.8, "centre_eV": -10.91, "lower_mark_eV": -12.7, "upper_mark_eV": -3.8}, "Bi 6p": {"electrons_per_atom": 1.6, "centre_eV": -5.31, "lower_mark_eV": -7.1, "upper_mark_eV": -1.8}, "Cu 3d": {"electrons_per_atom": 9.8, "centre_eV": -2.58, "lower_mark_eV": -3.8, "upper_mark_eV": -1.3}, "O 2p": {"electrons_per_atom": 4.8, "centre_eV": -4.96, "lower_mark_eV": -7.1, "upper_mark_eV": -3.2}, "Te 5s": {"electrons_per_atom": 1.8, "centre_eV": -11.8, "lower_mark_eV": -12.8, "upper_mark_eV": -7.7}, "Te 5p": {"electrons_per_atom": 4.7, "centre_eV": -3.29, "lower_mark_eV": -5.8, "upper_mark_eV": -0.8}}, "shares_within_0.3_eV_of_the_valence_band_top_percent": {"Te 5p": 61, "Cu 3d": 27, "Bi 6p": 6, "O 2p": 3, "Te 5s": 1, "Bi 6s": 1, "the rest": 2}, "shares_within_0.3_eV_of_the_conduction_band_bottom_percent": {"Bi 6p": 55, "Cu 3d": 8, "Te 5p": 4, "O 2p": 1, "Te 5s": 1, "the rest": 30}, "shares_of_the_highest_filled_state_percent": {"Te 5p": 69, "Cu 3d": 26, "Bi 6p": 2, "O 2p": 2, "the rest": 1}, "shares_of_the_lowest_empty_state_percent": {"Bi 6p": 49, "Cu 3d": 12, "Te 5p": 1, "the rest": 38}}, "ground_state": {"method": "r²SCAN", "program": "our DFT code", "energy_above_hull_meV_per_atom": 24, "magnetic_order": "none"}, "run_times": {"this_property": ["Our DFT code, r²SCAN single point with density of states (8 atoms, 324 k-points, 1,176-point k-mesh for the density of states): 21 s on 16 vCPUs (AMD EPYC)."]}}